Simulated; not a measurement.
{"formula": "Ti5FeSb2", "space_group": "I4/mcm", "property": "magnetocrystalline anisotropy and orbital moments", "method": {"name": "r²SCAN with spin–orbit coupling, in the projected form, by second variation, summed by tetrahedra", "program": "dft", "known_error": "On 20 ferromagnetic metals in our tests, given their measured structures and orders, it had the measured easy direction for 16 and the anisotropy constant within a factor of two for 10, but another order can reverse its sign. r²SCAN has no unique form for spins that can tilt. On 60 random magnets with small cells, in the DFT code but with smearing, older PAW data and coarser k-meshes, the spin–orbit part in its multicollinear form, which we trust less, differed from the projected form's by a median of 21%, and had the other sign for 6. In the projected form, second variation came within 10% of self-consistent runs for 56 of the 58 of those that had both."}, "notes": ["The anisotropy is for 0 K, and includes the dipolar energy. We haven't tested the orbital moments against measurements.", "An element's sites are numbered as they come in the structure.", "The remaining notes are on the crystal's structure and ground state.", "r²SCAN puts the magnetic metals Cr, Fe and Co too low in energy beside many of their compounds, so one that has been made can seem unstable, most of all where that element is among its competing phases.", "r²SCAN can give a metal moments that are too large, or that the real one lacks, and can choose the wrong order."], "caution": "The crystal's structure or ground state is in some doubt; see the notes after the results.", "values": {"anisotropy_constant_MJ_per_m3": -0.23, "anisotropy_energy_meV_per_magnetic_atom": -0.2, "easy_plane_at_right_angles_to": "c", "direction_is_clear_of_the_k_point_error": true, "field_that_turns_it_out_of_the_plane_T": 2.9, "spin_magnetisation_T": 0.2, "orbital_moments_μB": {"spins along c": {"Ti1": -0.002, "Fe": 0.037}, "spins along a": {"Ti1": -0.008, "Fe": 0.038}}}, "structure": {"cell": {"a": 10.438, "c": 5.104}, "sites": [["Ti", "4b", 0, 0.5, 0.25], ["Ti", "16k", 0.0725, 0.2064, 0], ["Fe", "4a", 0, 0, 0.25], ["Sb", "8h", 0.1636, 0.6636, 0]], "relaxed_in": "r²SCAN", "starting_structure": "a calculated one from the Materials Project"}, "ground_state": {"method": "r²SCAN", "program": "dft", "energy_above_hull_meV_per_atom": 31, "magnetic_order": "ferromagnetic", "kind_of_order_is_decided_in_this_method": false}, "notes_on_the_results": {"notes": ["Spin–orbit coupling is added to the collinear state by second variation. In r²SCAN the spin moments within atomic spheres are Ti1 0.27, Ti2 −0.05, Fe 2.30 μB.", "The spins lie in the plane at right angles to c. Along c they cost 0.200 meV per magnetic atom more, so K = −0.231 MJ/m³, to within about 0.005 from the k-points and how they are summed.", "In meV per magnetic atom, the energy along a less that along c is made of −0.253 from spin–orbit coupling in second variation with smearing, +0.004 from removing the smearing and +0.048 from the dipolar fields between the atoms (without a sample's shape). Half the change in each element's spin–orbit energy is Ti −0.075, Fe −0.221, Sb +0.039. That splits what two elements cause together equally between them, and would add up to the first part if second order were exact.", "Orbital moments are means over a site's atoms, projected on orthogonalised (Löwdin) atomic orbitals, in second variation, and positive where parallel to the atom's spin.", "As a magnet it has no easy axis, and so no magnetic hardness.", "The dipolar part is summed over the spin density of the run without spin–orbit coupling. It leaves out each atom's field on itself, taking an atom to be all the points that lie nearest to it.", "In its projected form, r²SCAN sees the spin density only along the direction that is being tested, so a tilt of the spins away from that direction has no exchange field.", "The finest k-mesh has 1,536 points. The directions' energies are summed on it by tetrahedra, which have no smearing but converge more slowly with the k-mesh. The density, the spin and orbital moments and the elements' shares have a Gaussian smearing of 0.1 eV. The PAW data and the cutoff, of 561 eV, are the defaults of the DFT code.", "The remaining notes are on the crystal's structure and ground state.", "The magnetic order is undecided, since the lowest states are too close to rank with confidence."]}, "run_times": {"this_property": ["r²SCAN single point (16 atoms, 192 k-points, spin-polarised): 61 s on 8 vCPUs (Intel Xeon).", "NumPy and SciPy, dipolar sum over the spin density: 13 s on 8 vCPUs (Intel Xeon).", "r²SCAN single point with force-theorem magnetic anisotropy, continued from the converged state (16 atoms, 192 k-points, 1,536-point k-mesh for the non-self-consistent bands, spin-polarised): 8.3 min on 8 vCPUs (Intel Xeon).", "Together these used 76 vCPU-minutes."]}}